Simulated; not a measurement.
{"material": "PdSn₃ on O-terminated diamond(110)", "family": "contacts to diamond", "design": {"semiconductor": "diamond", "face": "(110)", "contact": "PdSn3", "termination": "O"}, "name": "PdSn₃ on O-terminated diamond(110)", "semiconductor": "diamond", "semiconductor_face": "(110)", "contact": "PdSn3", "contact_structure": "relaxed from COD 1536193", "contact_space_group": "Cmce", "spin": "none, so any magnetic order is left out", "terminating_element": "O", "segregated_element": null, "method": "Periodic cells of alternating semiconductor and contact, each with two interfaces and its own orientation of the contact, which takes the strain. The learned potential PET-MAD chose each cell's endings and arrangement. Our DFT code then relaxed all but the semiconductor's middle in r²SCAN (PAW, 480 eV). A barrier joins r²SCAN's Fermi level to the bulk's HSE06 band edges through the electrostatic potential in that middle, with spin–orbit coupling in the valence edge. It and the interface energy are means of the cell's two interfaces. The interface energy is against the bulk semiconductor and the strained contact, whose strain energy is the learned potential's, at the chemical potentials given, which are in the middle of any range that is left free, and against the pure element for any added atoms. That with no reservoir has each cell at the potentials that favour it least, of those that the two crystals allow. A relaxation has settled once its forces are under 0.12 eV/Å and the next step promises under 0.03 eV, or once they are under 0.35 eV/Å and two steps have gained under 0.03 eV.", "check_against_measurements": {"summary": "This method failed its comparison with measurements on such contacts. Against published hole barriers of 38 contacts on bare or terminated diamond, it was 0.62 eV off (root mean square), and 0.31 eV too high on average. The difference between two contacts or terminations was 0.66 eV off, which ties with the 0.67 eV of predicting none. Compounds and interface energies are unchecked. That comparison came before terminated faces were made to keep their order, and a rerun of most of those cases was no better. The calculated gap is 5.30 eV, against a measured 5.47 (as quoted by Baumann and Nemanich, Journal of Applied Physics 83, 2072, 1998). So these values are this method's, and aren't known to be a real contact's.", "properties": {}}, "notes": ["with one cell, the barrier is that of the arrangement found, and another search could give a different one", "every interface is clean and at 0 K; the search lets the outer 3 to 4 Å of each crystal mix, which for a reactive metal can take up most or all of the contact, as that may be only 11 Å thick", "the search is short and can miss the lowest arrangement, and the barriers have no image lowering or band bending", "the k-mesh is shifted to leave out the zone's centre, so states at a band's very edge aren't sampled; a negative barrier means that the Fermi level lies in the band, and its size is rough", "VASP supplied the band edges' small steps from the k-mesh to the true extrema, and the spin–orbit shift", "each face has one terminating atom for each of its outer atoms, and the search favoured arrangements that keep that layer on it under the contact"], "electron_barrier_eV": 3.85, "hole_barrier_eV": 1.45, "hse06_band_gap_eV": 5.3, "interface_energy_J_per_m2": 1.01, "interface_energy_with_no_reservoir_J_per_m2": 1.01, "values_are": "means over the cells", "cells_without_a_result": 0, "barrier_standard_error_eV": 0.52, "barrier_standard_error_is": "from the 0.52 eV by which such a contact's cells usually scatter", "chemical_potentials_against_the_elements_eV": {"C": 0.0, "Pd": -0.6, "Sn": -0.2}, "cells": [{"contact_face": "(110)", "contact_strains_percent": [-5.6, -5.8], "area_angstrom2": 53.8, "formula": "C156O24Pd9Sn27", "electron_barrier_eV": 3.85, "hole_barrier_eV": 1.45, "interface_energy_J_per_m2": 1.01, "rough_electron_barriers_at_the_semiconductors_upper_and_lower_faces_from_the_field_in_its_middle_eV": [3.71, 3.98], "k_mesh": [4, 4, 1], "largest_force_eV_per_angstrom": 0.265, "relaxation_settled": true, "thickest_mixed_layer_angstrom": 0.0, "contact_atoms": 36, "contact_atoms_over_3.6_angstrom_from_the_semiconductors": 30, "structure_from_the_learned_potential": {"lattice_angstrom": [[5.035, 3.561, 0.0], [-5.035, 7.121, 0.0], [0.439, 3.984, 35.276]], "species": ["Sn", "Pd", "Sn", "Sn", "Pd", "Sn", "Sn", "Sn", "Sn", "O", "O", "O", "O", "O", "O", "O", "O", "O", "O", "O", "O", "C", "C", "C", "C", "C", "C", "C", "C", "C", "C", "C", "C", "C", "C", "C", "C", "C", "C", "C", "C", "C", "C", "C", "C", "C", "C", "C", "C", "C", "C", "C", "C", "C", "C", "C", "C", "C", "C", "C", "C", "C", "C", "C", "C", "C", "C", "C", "C", "C", "C", "C", "C", "C", "C", "C", "C", "C", "C", "C", "C", "C", "C", "C", "C", "C", "C", "C", "C", "C", "C", "C", "C", "C", "C", "C", "C", "C", "C", "C", "C", "C", "C", "C", "C", "C", "C", "C", "C", "C", "C", "C", "C", "C", "C", "C", "C", "C", "C", "C", "C", "C", "C", "C", "C", "C", "C", "C", "C", "C", "C", "C", "C", "C", "C", "C", "C", "C", "C", "C", "C", "C", "C", "C", "C", "C", "C", "C", "C", "C", "C", "C", "C", "C", "C", "C", "C", "C", "C", "C", "C", "C", "C", "C", "C", "C", "C", "C", "C", "C", "C", "C", "C", "C", "C", "C", "C", "O", "O", "O", "O", "O", "O", "O", "O", "O", "O", "O", "O", "Sn", "Sn", "Sn", "Sn", "Pd", "Pd", "Sn", "Sn", "Sn", "Pd", "Sn", "Sn", "Pd", "Sn", "Sn", "Sn", "Sn", "Pd", "Sn", "Sn", "Pd", "Sn", "Sn", "Sn", "Sn", "Pd", "Sn"], "cartesian_positions_angstrom": [[-1.356, 5.76, -13.45], [3.012, 3.506, -12.892], [1.02, 7.361, -11.963], [0.373, 10.222, -11.806], [-2.124, 7.696, -11.684], [0.795, 4.31, -11.507], [2.112, 2.251, -9.792], [-1.224, 6.798, -9.442], [-1.363, 2.93, -9.368], [-1.342, 8.823, -8.509], [-1.331, 5.043, -8.47], [1.116, 8.829, -8.326], [1.091, 1.459, -8.264], [-4.641, 6.572, -8.263], [1.537, 4.776, -8.114], [0.188, 6.869, -8.082], [2.253, 3.519, -8.072], [3.914, 4.799, -8.072], [2.41, 6.938, -7.894], [-2.447, 7.055, -7.871], [-0.093, 3.424, -7.874], [-1.311, 9.06, -7.104], [-1.254, 5.338, -7.02], [1.226, 1.833, -6.945], [0.035, 6.173, -6.949], [0.021, 9.804, -6.915], [-3.773, 5.385, -6.889], [2.439, 2.743, -6.874], [-2.483, 6.234, -6.854], [-1.242, 1.776, -6.848], [2.529, 6.216, -6.792], [1.309, 5.315, -6.818], [-0.023, 2.694, -6.785], [-1.269, 8.006, -5.74], [1.267, 7.98, -5.699], [0.002, 7.115, -5.705], [-3.77, 8.006, -5.702], [-1.256, 4.428, -5.695], [0.006, 0.026, -5.685], [3.782, 4.442, -5.641], [-2.505, 7.121, -5.638], [-2.506, 3.561, -5.617], [2.514, 3.574, -5.631], [1.255, 4.436, -5.615], [-0.006, 3.565, -5.589], [-1.255, 8.906, -4.446], [-3.78, 5.34, -4.423], [0.006, 9.784, -4.424], [-1.261, 5.349, -4.429], [1.257, 1.776, -4.413], [-0.01, 6.239, -4.416], [2.514, 2.662, -4.404], [-2.515, 6.234, -4.397], [2.517, 6.235, -4.379], [-1.259, 1.781, -4.386], [-0.001, 2.667, -4.377], [1.256, 5.353, -4.39], [-2.518, 7.121, -3.147], [1.259, 8.011, -3.147], [2.518, 3.561, -3.147], [-3.777, 8.011, -3.147], [0.0, 3.561, -3.147], [3.777, 4.451, -3.147], [0.0, 7.121, -3.147], [-1.259, 4.451, -3.147], [0.0, 0.0, -3.147], [-1.259, 8.011, -3.147], [-2.518, 3.561, -3.147], [1.259, 4.451, -3.147], [-1.259, 8.902, -1.888], [-2.518, 6.231, -1.888], [3.777, 5.341, -1.888], [2.518, 2.67, -1.888], [1.259, 5.341, -1.888], [0.0, 2.67, -1.888], [-3.777, 5.341, -1.888], [0.0, 6.231, -1.888], [1.259, 1.78, -1.888], [0.0, 9.792, -1.888], [-1.259, 5.341, -1.888], [2.518, 6.231, -1.888], [0.0, 0.0, -0.629], [-1.259, 8.011, -0.629], [0.0, 3.561, -0.629], [3.777, 4.451, -0.629], [-2.518, 3.561, -0.629], [1.259, 4.451, -0.629], [-2.518, 7.121, -0.629], [1.259, 8.011, -0.629], [2.518, 3.561, -0.629], [1.259, 0.89, -0.629], [0.0, 7.121, -0.629], [-1.259, 4.451, -0.629], [1.259, 1.78, 0.629], [0.0, 9.792, 0.629], [1.259, 5.341, 0.629], [0.0, 2.67, 0.629], [-1.259, 5.341, 0.629], [2.518, 6.231, 0.629], [-1.259, 8.902, 0.629], [-2.518, 6.231, 0.629], [-1.259, 1.78, 0.629], [2.518, 2.67, 0.629], [-3.777, 5.341, 0.629], [0.0, 6.231, 0.629], [2.518, 3.561, 1.888], [1.259, 0.89, 1.888], [-2.518, 3.561, 1.888], [1.259, 4.451, 1.888], [0.0, 7.121, 1.888], [-1.259, 4.451, 1.888], [0.0, 0.0, 1.888], [-1.259, 8.011, 1.888], [0.0, 3.561, 1.888], [3.777, 4.451, 1.888], [-2.518, 7.121, 1.888], [1.259, 8.011, 1.888], [-1.259, 1.78, 3.147], [2.518, 2.67, 3.147], [-1.259, 5.341, 3.147], [2.518, 6.231, 3.147], [-3.777, 5.341, 3.147], [0.0, 6.231, 3.147], [1.259, 1.78, 3.147], [0.0, 9.792, 3.147], [1.259, 5.341, 3.147], [0.0, 2.67, 3.147], [-1.259, 8.902, 3.147], [-2.518, 6.231, 3.147], [3.772, 4.445, 4.359], [2.517, 3.557, 4.388], [0.007, 3.567, 4.391], [1.26, 4.456, 4.387], [-5.033, 7.108, 4.399], [-1.257, 4.458, 4.406], [-2.518, 7.115, 4.417], [-3.776, 7.992, 4.413], [-2.529, 3.585, 4.412], [-0.006, 7.135, 4.424], [-1.264, 8.006, 4.431], [1.256, 8.02, 4.44], [3.751, 5.353, 5.565], [0.002, 2.652, 5.616], [1.249, 5.359, 5.637], [2.505, 2.646, 5.648], [-1.261, 5.349, 5.667], [1.262, 1.756, 5.67], [2.507, 6.249, 5.659], [-0.002, 9.771, 5.671], [-0.003, 6.258, 5.684], [-2.512, 6.242, 5.696], [-1.263, 8.89, 5.711], [-3.763, 5.346, 5.749], [3.739, 4.453, 6.718], [4.983, 3.604, 6.827], [1.251, 4.432, 6.835], [-0.001, 3.549, 6.841], [2.473, 3.565, 6.844], [-1.232, 4.413, 6.889], [-2.479, 7.093, 6.984], [-3.784, 7.973, 6.979], [-2.492, 3.552, 7.0], [0.024, 7.15, 7.012], [-1.261, 8.04, 7.049], [1.286, 8.008, 7.083], [3.824, 5.247, 7.924], [-0.068, 2.637, 8.026], [1.322, 5.271, 8.069], [-1.095, 5.237, 8.112], [2.351, 2.759, 8.158], [-0.37, 10.194, 8.165], [0.098, 6.15, 8.175], [-2.297, 6.156, 8.23], [2.588, 6.03, 8.232], [1.188, 1.838, 8.234], [-1.399, 9.142, 8.366], [-3.509, 5.312, 8.54], [4.152, 4.254, 8.84], [-4.362, 6.348, 8.872], [1.229, 4.571, 9.251], [-2.121, 6.921, 9.268], [-1.108, 4.462, 9.294], [-0.292, 3.234, 9.281], [2.185, 3.557, 9.361], [0.08, 6.748, 9.369], [1.104, 1.458, 9.627], [2.677, 6.164, 9.652], [-1.197, 8.989, 9.737], [-3.258, 4.84, 9.763], [4.197, 5.145, 10.835], [-2.397, 7.909, 10.916], [1.225, 6.911, 10.961], [-1.015, 4.804, 12.765], [2.268, 5.224, 12.891], [-0.618, 7.521, 12.859], [1.13, 2.737, 13.336], [0.38, 9.859, 13.97], [1.259, 6.961, 14.604], [-1.144, 3.138, 14.948], [-2.15, 7.776, 15.091], [3.152, 4.094, 15.357], [-2.789, 5.348, 16.163], [-0.116, 5.179, 16.354], [0.748, 2.041, 16.586], [-0.066, 8.569, 17.468], [2.661, 6.663, 17.698], [1.797, 4.123, 17.922], [-2.189, 6.567, 18.554], [4.343, 3.988, 18.857], [0.424, 6.386, 19.309], [-0.421, 3.909, 19.77], [2.068, 2.001, 19.742], [1.499, 8.474, 20.623], [2.128, 5.425, 21.232], [-0.136, 1.678, 21.244], [-0.858, 6.51, 22.329]]}, "structure_relaxed_in_r2scan": {"lattice_angstrom": [[5.035, 3.561, 0.0], [-5.035, 7.121, 0.0], [0.111, 4.008, 35.565]], "species": ["Sn", "Pd", "Sn", "Sn", "Pd", "Sn", "Sn", "Sn", "Sn", "O", "O", "O", "O", "O", "O", "O", "O", "O", "O", "O", "O", "C", "C", "C", "C", "C", "C", "C", "C", "C", "C", "C", "C", "C", "C", "C", "C", "C", "C", "C", "C", "C", "C", "C", "C", "C", "C", "C", "C", "C", "C", "C", "C", "C", "C", "C", "C", "C", "C", "C", "C", "C", "C", "C", "C", "C", "C", "C", "C", "C", "C", "C", "C", "C", "C", "C", "C", "C", "C", "C", "C", "C", "C", "C", "C", "C", "C", "C", "C", "C", "C", "C", "C", "C", "C", "C", "C", "C", "C", "C", "C", "C", "C", "C", "C", "C", "C", "C", "C", "C", "C", "C", "C", "C", "C", "C", "C", "C", "C", "C", "C", "C", "C", "C", "C", "C", "C", "C", "C", "C", "C", "C", "C", "C", "C", "C", "C", "C", "C", "C", "C", "C", "C", "C", "C", "C", "C", "C", "C", "C", "C", "C", "C", "C", "C", "C", "C", "C", "C", "C", "C", "C", "C", "C", "C", "C", "C", "C", "C", "C", "C", "C", "C", "C", "C", "C", "C", "O", "O", "O", "O", "O", "O", "O", "O", "O", "O", "O", "O", "Sn", "Sn", "Sn", "Sn", "Pd", "Pd", "Sn", "Sn", "Sn", "Pd", "Sn", "Sn", "Pd", "Sn", "Sn", "Sn", "Sn", "Pd", "Sn", "Sn", "Pd", "Sn", "Sn", "Sn", "Sn", "Pd", "Sn"], "cartesian_positions_angstrom": [[-0.947, 5.918, -13.458], [3.316, 3.661, -13.282], [1.752, 7.521, -12.514], [0.374, 10.134, -11.852], [-2.178, 7.619, -11.722], [1.184, 4.401, -11.845], [1.992, 2.222, -9.797], [-1.187, 6.845, -9.452], [-1.336, 3.061, -9.41], [-1.386, 8.838, -8.531], [-1.309, 5.077, -8.469], [1.111, 8.828, -8.362], [1.067, 1.412, -8.172], [-4.616, 6.534, -8.301], [1.546, 4.771, -8.114], [0.165, 6.921, -8.015], [2.236, 3.506, -8.057], [3.933, 4.827, -8.082], [2.407, 6.951, -7.904], [-2.447, 7.044, -7.881], [-0.089, 3.441, -7.845], [-1.32, 9.057, -7.117], [-1.245, 5.338, -7.01], [1.22, 1.825, -6.91], [0.033, 6.184, -6.921], [0.03, 9.8, -6.937], [-3.776, 5.372, -6.902], [2.439, 2.747, -6.862], [-2.482, 6.228, -6.86], [-1.24, 1.769, -6.862], [2.515, 6.24, -6.803], [1.312, 5.313, -6.829], [-0.029, 2.717, -6.776], [-1.271, 8.014, -5.747], [1.262, 7.984, -5.7], [-0.001, 7.116, -5.69], [-3.771, 8.004, -5.689], [-1.26, 4.439, -5.692], [0.003, 0.022, -5.696], [3.781, 4.438, -5.649], [-2.506, 7.122, -5.644], [-2.511, 3.565, -5.617], [2.51, 3.574, -5.622], [1.259, 4.437, -5.616], [-0.01, 3.576, -5.586], [-1.251, 8.906, -4.444], [-3.778, 5.345, -4.427], [0.004, 9.79, -4.432], [-1.262, 5.355, -4.423], [1.258, 1.778, -4.409], [-0.009, 6.245, -4.41], [2.521, 2.66, -4.404], [-2.514, 6.24, -4.4], [2.519, 6.236, -4.38], [-1.258, 1.78, -4.392], [-0.002, 2.67, -4.376], [1.256, 5.356, -4.393], [-2.518, 7.121, -3.147], [1.259, 8.011, -3.147], [2.518, 3.561, -3.147], [-3.777, 8.011, -3.147], [0.0, 3.561, -3.147], [3.777, 4.451, -3.147], [0.0, 7.121, -3.147], [-1.259, 4.451, -3.147], [0.0, 0.0, -3.147], [-1.259, 8.011, -3.147], [-2.518, 3.561, -3.147], [1.259, 4.451, -3.147], [-1.259, 8.902, -1.888], [-2.518, 6.231, -1.888], [3.777, 5.341, -1.888], [2.518, 2.67, -1.888], [1.259, 5.341, -1.888], [0.0, 2.67, -1.888], [-3.777, 5.341, -1.888], [0.0, 6.231, -1.888], [1.259, 1.78, -1.888], [0.0, 9.792, -1.888], [-1.259, 5.341, -1.888], [2.518, 6.231, -1.888], [0.0, 0.0, -0.629], [-1.259, 8.011, -0.629], [0.0, 3.561, -0.629], [3.777, 4.451, -0.629], [-2.518, 3.561, -0.629], [1.259, 4.451, -0.629], [-2.518, 7.121, -0.629], [1.259, 8.011, -0.629], [2.518, 3.561, -0.629], [1.259, 0.89, -0.629], [0.0, 7.121, -0.629], [-1.259, 4.451, -0.629], [1.259, 1.78, 0.629], [0.0, 9.792, 0.629], [1.259, 5.341, 0.629], [0.0, 2.67, 0.629], [-1.259, 5.341, 0.629], [2.518, 6.231, 0.629], [-1.259, 8.902, 0.629], [-2.518, 6.231, 0.629], [-1.259, 1.78, 0.629], [2.518, 2.67, 0.629], [-3.777, 5.341, 0.629], [0.0, 6.231, 0.629], [2.518, 3.561, 1.888], [1.259, 0.89, 1.888], [-2.518, 3.561, 1.888], [1.259, 4.451, 1.888], [0.0, 7.121, 1.888], [-1.259, 4.451, 1.888], [0.0, 0.0, 1.888], [-1.259, 8.011, 1.888], [0.0, 3.561, 1.888], [3.777, 4.451, 1.888], [-2.518, 7.121, 1.888], [1.259, 8.011, 1.888], [-1.259, 1.78, 3.147], [2.518, 2.67, 3.147], [-1.259, 5.341, 3.147], [2.518, 6.231, 3.147], [-3.777, 5.341, 3.147], [0.0, 6.231, 3.147], [1.259, 1.78, 3.147], [0.0, 9.792, 3.147], [1.259, 5.341, 3.147], [0.0, 2.67, 3.147], [-1.259, 8.902, 3.147], [-2.518, 6.231, 3.147], [3.772, 4.447, 4.367], [2.516, 3.552, 4.394], [0.006, 3.564, 4.391], [1.26, 4.458, 4.391], [-5.033, 7.106, 4.4], [-1.258, 4.458, 4.405], [-2.517, 7.114, 4.414], [-3.774, 7.994, 4.413], [-2.526, 3.578, 4.418], [-0.002, 7.129, 4.422], [-1.261, 8.007, 4.428], [1.258, 8.018, 4.438], [3.753, 5.359, 5.574], [0.002, 2.656, 5.624], [1.252, 5.36, 5.64], [2.508, 2.644, 5.657], [-1.256, 5.346, 5.668], [1.262, 1.759, 5.674], [2.506, 6.248, 5.67], [0.002, 9.774, 5.676], [0.001, 6.257, 5.685], [-2.505, 6.239, 5.69], [-1.258, 8.894, 5.711], [-3.761, 5.35, 5.743], [3.738, 4.457, 6.728], [4.983, 3.606, 6.832], [1.254, 4.436, 6.838], [0.001, 3.554, 6.85], [2.473, 3.563, 6.854], [-1.234, 4.42, 6.895], [-2.487, 7.09, 6.971], [-3.784, 7.975, 6.986], [-2.495, 3.559, 7.013], [0.023, 7.147, 7.008], [-1.262, 8.039, 7.046], [1.281, 8.012, 7.088], [3.825, 5.254, 7.93], [-0.07, 2.641, 8.042], [1.326, 5.281, 8.073], [-1.096, 5.246, 8.125], [2.352, 2.758, 8.182], [-0.364, 10.19, 8.17], [0.096, 6.156, 8.169], [-2.311, 6.156, 8.22], [2.592, 6.038, 8.239], [1.186, 1.833, 8.254], [-1.39, 9.143, 8.386], [-3.503, 5.323, 8.57], [4.16, 4.256, 8.843], [-4.352, 6.358, 8.886], [1.221, 4.572, 9.238], [-2.16, 7.004, 9.192], [-1.123, 4.472, 9.3], [-0.293, 3.236, 9.293], [2.189, 3.567, 9.371], [0.08, 6.783, 9.348], [1.107, 1.474, 9.682], [2.671, 6.157, 9.666], [-1.193, 9.014, 9.764], [-3.251, 4.883, 9.834], [4.234, 5.111, 10.81], [-2.36, 7.867, 10.895], [1.204, 6.896, 10.945], [-1.416, 4.699, 13.079], [2.562, 5.325, 12.905], [-0.702, 7.308, 12.862], [1.09, 2.954, 13.454], [0.201, 9.645, 14.072], [1.198, 6.811, 14.622], [-1.154, 3.033, 15.154], [-2.418, 7.752, 14.917], [3.127, 4.01, 15.496], [-2.768, 5.275, 16.102], [-0.087, 5.106, 16.432], [0.75, 1.974, 16.775], [0.087, 8.626, 17.63], [2.691, 6.626, 17.818], [1.786, 4.102, 18.036], [-2.09, 6.695, 18.436], [4.332, 4.023, 19.047], [0.462, 6.398, 19.464], [-0.386, 3.908, 19.834], [2.106, 2.031, 19.898], [1.501, 8.599, 20.566], [2.093, 5.528, 21.531], [-0.146, 1.756, 21.438], [-0.702, 6.607, 22.105]]}}], "run_times": ["structure search with the learned potential PET-MAD (216 atoms): 1,477 s on 16 vCPUs (AMD EPYC).", "r²SCAN relaxation in our DFT code (216 atoms): 518 s on 16 vCPUs (AMD EPYC).", "r²SCAN single point in our DFT code (216 atoms): 619 s on 16 vCPUs (AMD EPYC)."]}